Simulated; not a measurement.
{"formula": "Ta3SiC", "space_group": "Cmcm", "property": "plasma frequency and Fermi velocity", "method": {"name": "r²SCAN", "program": "The DFT code and BoltzTraP2 26.3.1", "known_error": "In our tests on 28 metals, its plasma frequencies missed the measured ones by 13% in the median and were mostly too high, most of all in the magnets Fe and FeSn, at 1.7 and 2.6 times the measured."}, "notes": ["BoltzTraP2 interpolated the bands from 648 irreducible k-points. The sums over the Fermi surface are at 300 K, without spin–orbit coupling. The plasma frequency is Drude's, unscreened. All electrons are taken to have one mean free path λ, which isn't calculated. Correlations that make electrons heavier are left out."], "structure": {"cell": {"a": 3.315, "b": 10.414, "c": 8.204}, "sites": [["Ta", "4c", 0, 0.0568, 0.25], ["Ta", "8f", 0, 0.3631, 0.0547], ["Si", "4c", 0, 0.7444, 0.25], ["C", "4a", 0, 0, 0]], "relaxed_in": "r²SCAN", "starting_structure": "a calculated one from the Open Quantum Materials Database"}, "values": {"plasma_frequency_eV": 3.94, "rms_fermi_velocity_1e5_m_per_s": 4.55, "resistivity_times_mean_free_path_1e-16_ohm_m2": 16.1, "lowest_plasma_frequency_eV": 3.27, "highest_plasma_frequency_eV": 4.91, "resistivity_times_mean_free_path_along_best_axis_1e-16_ohm_m2": 12.7, "resistivity_times_mean_free_path_along_worst_axis_1e-16_ohm_m2": 19.2}, "ground_state": {"method": "r²SCAN", "program": "dft", "energy_above_hull_meV_per_atom": 12, "magnetic_order": "none"}, "notes_on_the_results": {"notes": ["The plasma frequency is 4.91 eV along c, 3.42 along b and 3.27 along a, with a root mean square of 3.94. On their own k-mesh, these sums have 0.40 states per eV and atom at the Fermi level.", "The resistivity times λ is 12.7 × 10⁻¹⁶ Ω m² along c, 18.1 along a and 19.2 along b, with a harmonic mean of 16.1."]}, "run_times": {"this_property": ["r²SCAN single point with band energies, 5 runs (10 atoms, 324 k-points): from 7 s (bands at 114 k-points) to 19 s (bands at 648 k-points) on 16 vCPUs (AMD EPYC), summing to 64 s.", "BoltzTraP2, band interpolation and Boltzmann transport, 3 runs (10 atoms, 7 bands): from 4 s (114 irreducible k-points) to 5 s (648 irreducible k-points) on 4 vCPUs (AMD EPYC), summing to 14 s.", "Together these used 18 vCPU-minutes."]}}